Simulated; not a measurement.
{"formula": "TiW2", "space_group": "I4/mmm", "property": "optical response and colour of a metal", "method": {"name": "r²SCAN", "program": "dft", "known_error": "In our tests on 21 metals, its reflectance near 633 nm missed the measured one by 4 percentage points in the median, but by 19 to 28 in copper, TiN and AuAl₂, and in an earlier test by 38 in VN."}, "notes": ["The spectrum is that of independent particles, without local fields or spin–orbit coupling. The free electrons' damping isn't calculated, but taken as 0.1 eV. The transitions between bands are smeared by 0.1 eV, and their lifetimes, which would smooth peaks and dips, are left out.", "A reflectance is a flat surface's at normal incidence, and the colour is that of its mirror reflection in daylight. They and ε are means over polarisations. The film is free-standing and has that mean ε, and the sunlight is AM1.5G. The sphere is far smaller than the wavelength, and a value for a range is a mean over photon energy.", "The lowest plasmon is taken as the first energy at which ε₁ rises through zero with an ε₂ under 2, or under 5 if that zero is sharp. The strongest peak of energy loss can lie far higher. Over 8 eV ε₁ often grazes zero, so the plasmon can be many eV wide, and another zero could have counted. Its energy hasn't been tested against measurement."], "caution": "The crystal's structure or ground state is in some doubt; see the notes after the results.", "values": {"unscreened_plasma_energy_of_free_electrons_eV": 6.11, "least_unscreened_plasma_energy_over_polarisations_eV": 4.37, "polarisation_of_plasmon_and_onset": "across c", "lowest_plasmon_eV": 15.2, "interband_onset_eV": null, "reflectance_percent": {"450 nm": 54, "550 nm": 55, "633 nm": 57, "650 nm": 58}, "permittivity_at_633_nm": {"ε1": 1.4, "ε2": 26}, "interband_ε2": {"0.5 eV": 40, "0.75 eV": 32, "1 eV": 26, "1.25 eV": 24, "1.5 eV": 29, "2 eV": 25, "3 eV": 21, "5 eV": 24}, "colour_CIELAB": {"L*": 79, "a*": 1, "b*": 1, "C*": 1}, "sunlight_absorbed_by_an_opaque_piece_percent": 39, "daylight_through_a_10_nm_film_percent": 18, "width_of_hyperbolic_range_eV": 0.0, "absorption_of_a_small_sphere_in_water_um2_per_um3": {"400 to 700 nm": 11, "700 to 1350 nm": 4.8}, "mean_interband_ε2_from_800_to_2500_nm": 29}, "structure": {"cell": {"a": 3.161, "c": 9.565}, "sites": [["Ti", "2a", 0, 0, 0], ["W", "4e", 0, 0, 0.3269]], "relaxed_in": "r²SCAN", "starting_structure": "a calculated one from the Alexandria database"}, "ground_state": {"method": "r²SCAN", "program": "dft", "energy_above_hull_meV_per_atom": 43, "magnetic_order": "none"}, "notes_on_the_results": {"notes": ["The free electrons' plasma energy is 6.11 eV (6.8 across c and 4.4 along c). The plasmon is given for light polarised across c, where the crystal conducts best. That polarisation's ε₁ first rises through zero at 1.25 eV, but with an ε₂ of 24 that is too damped to count as a plasmon. The lowest zero that is sharp, or has little loss, is the plasmon at 15.20 eV.", "Up to 8 eV, the mean ε₂ of the transitions between bands has local peaks of 30 at 1.6 eV and 24 at 4.9 eV. For light polarised across c, the ε₂ of the transitions between bands is already over 1 at 0.3 eV, the lowest energy that is looked at, so no onset is given. A clear window, in which it stays under 1 just above the plasmon, is looked for only where the plasmon lies under 5 eV.", "At 633 nm, by axis, ε is 2.5 + 24i across c and −0.86 + 30i along c. Depending on the polarisation, it reflects 55% across c and 61% along c, a contrast of 6 points.", "Between 0.5 and 5 eV, a small sphere of it in water absorbs with its most prominent peak at 3.64 eV, where its cross-section for each volume is 23 μm² per μm³ and ε is 2.5 + 13i for the polarisation that absorbs most. The sphere's plasmon needs ε₁ near −3.5 and a small ε₂.", "From 1.84 eV to 2.15 eV, ε₁ is negative for one polarisation and positive for another, and that is the widest of several such stretches. But to count as hyperbolic it has to be larger in size than ε₂ in both, and no such range is 0.05 eV wide. Within that stretch it comes nearest at 1.92 eV, where ε is 2.1 + 24i across c and −1.1 + 32i along c.", "The remaining notes are on the crystal's structure and ground state.", "Another structure of this formula, one built by analogy with a form of Ti₂W₃Mo, in space group P-3m1, lies 33 meV per atom below the crystal."]}, "run_times": {"this_property": ["r²SCAN single point with independent-particle optics (3 atoms, 1,200 k-points, 300-point k-mesh for the optics, 52 bands, k·p interpolation between the k-points): 30 s on 4 vCPUs (Intel Xeon)."]}}